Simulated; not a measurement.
{"formula": "YMg4Cu2", "space_group": "P4_2/mnm", "property": "plasma frequency and Fermi velocity", "method": {"name": "r²SCAN", "program": "The DFT code and BoltzTraP2 26.3.1", "known_error": "In our tests on 28 metals, its plasma frequencies missed the measured ones by 13% in the median and were mostly too high, most of all in the magnets Fe and FeSn, at 1.7 and 2.6 times the measured."}, "notes": ["BoltzTraP2 interpolated the bands from 1260 irreducible k-points. The sums over the Fermi surface are at 300 K, without spin–orbit coupling. The plasma frequency is Drude's, unscreened. All electrons are taken to have one mean free path λ, which isn't calculated. Correlations that make electrons heavier are left out."], "values": {"plasma_frequency_eV": 4.91, "rms_fermi_velocity_1e5_m_per_s": 5.77, "resistivity_times_mean_free_path_1e-16_ohm_m2": 12.8, "lowest_plasma_frequency_eV": 4.75, "highest_plasma_frequency_eV": 5.23, "resistivity_times_mean_free_path_along_best_axis_1e-16_ohm_m2": 11.4, "resistivity_times_mean_free_path_along_worst_axis_1e-16_ohm_m2": 13.6}, "structure": {"cell": {"a": 8.944, "c": 3.538}, "sites": [["Y", "2a", 0, 0, 0], ["Mg", "8i", 0.179, 0.5859, 0], ["Cu", "4f", 0.3142, 0.3142, 0]], "relaxed_in": "r²SCAN", "starting_structure": "a calculated one from the Alexandria database"}, "ground_state": {"method": "r²SCAN", "program": "dft", "energy_above_hull_meV_per_atom": 41, "magnetic_order": "none"}, "notes_on_the_results": {"notes": ["The plasma frequency is 4.75 eV in the ab plane and 5.23 along c, with a root mean square of 4.91. On their own k-mesh, these sums have 0.56 states per eV and atom at the Fermi level.", "The resistivity times λ is 13.6 × 10⁻¹⁶ Ω m² in the ab plane and 11.4 along c, with a harmonic mean of 12.8."]}, "run_times": {"this_property": ["r²SCAN single point with band energies, 10 runs (14 atoms, 192 k-points): from 18 s (bands at 40 k-points) to 55 s (bands at 630 k-points) on 16 vCPUs (Intel Xeon), summing to 5.4 min.", "BoltzTraP2, band interpolation and Boltzmann transport, 5 runs (14 atoms, 9 bands): from 5 s (210 irreducible k-points) to 14 s (1,260 irreducible k-points) on 4 vCPUs (AMD EPYC), summing to 39 s.", "Together these used 88 vCPU-minutes."]}}